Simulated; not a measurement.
{"formula": "Ag2Au3In", "space_group": "Cmmm", "property": "plasma frequency and Fermi velocity", "method": {"name": "r²SCAN", "program": "The DFT code and BoltzTraP2 26.3.1", "known_error": "In our tests on 28 metals, its plasma frequencies missed the measured ones by 13% in the median and were mostly too high, most of all in the magnets Fe and FeSn, at 1.7 and 2.6 times the measured."}, "notes": ["BoltzTraP2 interpolated the bands from 5418 irreducible k-points. The sums over the Fermi surface are at 300 K, without spin–orbit coupling. The plasma frequency is Drude's, unscreened. All electrons are taken to have one mean free path λ, which isn't calculated. Correlations that make electrons heavier are left out."], "values": {"plasma_frequency_eV": 7.63, "rms_fermi_velocity_1e5_m_per_s": 11.8, "resistivity_times_mean_free_path_1e-16_ohm_m2": 10.3, "lowest_plasma_frequency_eV": 7.52, "highest_plasma_frequency_eV": 7.79, "resistivity_times_mean_free_path_along_best_axis_1e-16_ohm_m2": 9.84, "resistivity_times_mean_free_path_along_worst_axis_1e-16_ohm_m2": 10.6}, "structure": {"cell": {"a": 4.3, "b": 12.947, "c": 7.809}, "sites": [["Ag", "2a", 0, 0, 0], ["Ag", "2d", 0, 0, 0.5], ["Ag", "4i", 0, 0.3313, 0], ["Au", "4l", 0, 0.5, 0.2409], ["Au", "8n", 0, 0.1672, 0.251], ["In", "4j", 0, 0.3422, 0.5]], "relaxed_in": "r²SCAN", "starting_structure": "a calculated one from the Alexandria database"}, "ground_state": {"method": "r²SCAN", "program": "dft", "energy_above_hull_meV_per_atom": 39, "magnetic_order": "none"}, "notes_on_the_results": {"notes": ["The plasma frequency is 7.79 eV along a, 7.57 along c and 7.52 along b, with a root mean square of 7.63. On their own k-mesh, these sums have 0.29 states per eV and atom at the Fermi level.", "The resistivity times λ is 9.84 × 10⁻¹⁶ Ω m² along a, 10.5 along b and 10.6 along c, with a harmonic mean of 10.3.", "The remaining notes are on the crystal's structure and ground state.", "The crystal's relaxation began in space group P2/m with 12 atoms in the primitive cell, and ended within 0.03 Å of the higher symmetry of space group Cmmm."]}, "run_times": {"this_property": ["r²SCAN single point with band energies, 19 runs (12 atoms, 216 k-points): from 17 s (bands at 103 k-points) to 42 s (bands at 320 k-points) on 16 vCPUs (AMD EPYC), summing to 9.4 min.", "BoltzTraP2, band interpolation and Boltzmann transport, 4 runs (12 atoms): from 10 s (7 bands, 103 irreducible k-points) to 33 s (8 bands, 1,964 irreducible k-points) on 4 vCPUs (AMD EPYC), summing to 74 s.", "BoltzTraP2, band interpolation and Boltzmann transport (12 atoms, 8 bands, 5,418 irreducible k-points): 75 s on 32 vCPUs (Intel Xeon).", "Together these used 3.3 vCPU-hours."]}}